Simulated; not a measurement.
{"formula": "LaCuOS", "space_group": "P4/nmm", "property": "point defect", "of": {"defect": "N on S's site"}, "method": {"name": "HSE06 supercell at one k-point, with the atoms held where r²SCAN left them after a search in PBEsol, and corrected for its size", "program": "VASP 6.6.1, with our DFT code for the band gap and the permittivities, and pydefect 0.10.1 for the correction"}, "notes": ["Charges from +1 to −1 were calculated, in a supercell of 64 atoms whose images lie 11.3 Å apart. There, at one mean-value k-point, away from Γ, VASP relaxed nine defect structures with PBEsol, and then, with r²SCAN, the best at each charge that the defect held. A relaxation stops, often at its first step in the second functional, once it is predicted to gain under 4 meV more in the first or 8 meV in the second, and that gain is counted. One that runs out of steps may have up to 50 meV left. The size correction (after Kumagai and Oba) uses a static permittivity of 17 to 23 by axis.", "Each charge's spin was chosen at a k-point that splits degenerate levels, and in PBEsol unless another came close there, so a higher one may be the true one. Only the nearest neighbours are listed, so longer bonds may be left out.", "The remaining notes are on the crystal's structure and ground state.", "r²SCAN puts Cu's and Ag's filled d levels too high, so such a compound's gap is typically 0.6 to 1.1 eV too narrow, and can close."], "caution": "Some of these results are doubtful; see the notes after them.", "structure": {"origin_choice": 2, "cell": {"a": 3.98, "c": 8.536}, "sites": [["La", "2c", 0.25, 0.25, 0.3515], ["Cu", "2a", 0.75, 0.25, 0], ["O", "2b", 0.75, 0.25, 0.5], ["S", "2c", 0.25, 0.25, 0.8419]], "relaxed_in": "r²SCAN", "starting_structure": "a measured one from the Crystallography Open Database"}, "values": {"host_band_gap_eV": 2.89, "stable_charges": [1, 0, -1], "transition_levels": [{"charges": "+1/0", "above_valence_band_eV": 0.24, "below_conduction_band_eV": 2.66}, {"charges": "0/-1", "above_valence_band_eV": 0.88, "below_conduction_band_eV": 2.02}]}, "ground_state": {"method": "r²SCAN", "program": "our DFT code", "energy_above_hull_meV_per_atom": 0, "magnetic_order": "none"}, "notes_on_the_results": {"notes": ["VASP then ran HSE06 on four of the defect's structures and on the perfect cell, with the atoms held. Those are the states that were stable in r²SCAN or might become so, and the hybrid hasn't tested any other charge. The valence-band top is the perfect cell's highest level, moved by r²SCAN's step from its k-point to the true top, and the gap of 2.9 eV is HSE06's by our DFT code.", "As the Fermi level rises through the gap, the defect's charge goes from +1 to 0, then −1. (+1/0) lies 0.24 eV above the valence-band top and 2.66 eV below the conduction-band bottom. (0/−1) lies 0.88 eV above the valence-band top and 2.02 eV below the conduction-band bottom.", "Counting from the valence-band top, the study from r²SCAN's energies, in the same gap, has (0/−1) at 1.05 eV.", "At a charge of −1, it has 4 Cu at 1.99 to 2.05 Å and 4 La at 3.25 Å, where S had 4 Cu at 2.40 Å and 4 La at 3.26 Å. At a charge of 0, with one unpaired electron and 46% of the atoms' spin on one N, it has 4 Cu at 1.93 to 1.97 Å, where S had 4 Cu at 2.40 Å and 4 La at 3.26 Å (of which 4 La are now 3.52 to 3.60 Å away), and lies 0.5 Å off the site. At a charge of +1, with two unpaired electrons and 31% of the atoms' spin on one N, it has 4 Cu at 1.95 to 1.98 Å, where S had 4 Cu at 2.40 Å and 4 La at 3.26 Å (of which 4 La are now 3.55 to 3.59 Å away), and lies 0.5 Å off the site.", "Much of the conduction-band bottom lies on La, whose 4f levels r²SCAN misplaces, so the defect's levels are less sure than usual.", "HSE06 often makes so wide a gap too narrow, by a few tenths of an eV or, in the widest, by over 2 eV, so levels may lie further from one edge or both than is given, and one just inside the true gap may be missed."], "on_the_method": {"known_error": "Only two deep acceptors' levels were checked, which were 0.06 and 0.13 eV deeper than measured."}}, "run_times": {"this_property": ["Our DFT code, r²SCAN single point (8 atoms, 64 k-points): 6 s on 4 vCPUs (AMD EPYC).", "Our DFT code, HSE06 single point (8 atoms, 64 k-points): 16 s on 16 vCPUs (AMD EPYC).", "Our DFT code, r²SCAN single point with band energies (8 atoms, 128 k-points, bands at 4 k-points): 6 s on 4 vCPUs (AMD EPYC).", "Our DFT code, r²SCAN DFPT Γ-point phonons, permittivity and Born charges with their ground state (8 atoms, 100 k-points, further k-points of its own for the field's response): 33 s on 16 vCPUs (AMD EPYC).", "pydefect, finite-size charge corrections, 15 runs: 2 to 5 s each on 4 vCPUs, summing to 45 s.", "Its runs, timed or not, include those on the perfect crystal, and the semilocal search for the defect's structures."]}}